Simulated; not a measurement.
{"formula": "TiVGa2", "space_group": "P4/mmm", "property": "Bader charges", "method": {"name": "r²SCAN, with Bader's analysis of the density", "program": "our DFT code", "known_error": "In our tests on over 100 crystals, our DFT code's and VASP's mean charges of an element differed by 0.01 e in the median, and by about 0.3 e at most, in perchlorates, where our DFT code's match a calculation with all the electrons."}, "notes": ["A Bader charge is not an oxidation state: in a salt it's usually smaller, and in an alloy it also counts how the atoms share the space.", "Our own script averages the atoms' charges, and gives any maximum of the density on a bond between two like atoms of a non-metal or metalloid to those atoms.", "Electrons between the atoms, as in an electride, count as an atom's unless the density has a maximum there."], "caution": "The crystal's structure or ground state is in some doubt; see the notes after the results.", "structure": {"cell": {"a": 2.749, "c": 7.869}, "sites": [["Ti", "1a", 0, 0, 0], ["V", "1b", 0, 0, 0.5], ["Ga", "2h", 0.5, 0.5, 0.2553]], "relaxed_in": "r²SCAN", "starting_structure": "a calculated one from the Alexandria database"}, "values": {"mean_charges_e": {"Ti": 0.91, "V": 0.67, "Ga": -0.79}, "mean_basin_volumes_Å3": {"Ti": 11.8, "V": 12.2, "Ga": 17.7}}, "ground_state": {"method": "r²SCAN", "program": "our DFT code", "energy_above_hull_meV_per_atom": 17, "magnetic_order": "antiferromagnetic"}, "notes_on_the_results": {"notes": ["The remaining notes are on the crystal's structure and ground state.", "Another structure of this formula, one from Alexandria in space group P4/mmm too but with its atoms arranged differently, lies 14 meV per atom below the crystal.", "Only some starts reach its moments, and DFT often gives such a metal moments that the real one lacks, so this one's may not be real."]}, "run_times": {"this_property": ["Our DFT code, r²SCAN single point with Bader charges (8 atoms, 810 k-points, spin-polarised): 31 s on 4 vCPUs (AMD EPYC)."]}}